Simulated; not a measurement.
{"formula": "Sc6Ni5Pd", "space_group": "Cmmm", "property": "Bader charges", "method": {"name": "r²SCAN, with Bader's analysis of the density", "program": "our DFT code", "known_error": "In our tests on over 100 crystals, our DFT code's and VASP's mean charges of an element differed by 0.01 e in the median, and by about 0.3 e at most, in perchlorates, where our DFT code's match a calculation with all the electrons."}, "notes": ["Sites are numbered by element in the order of the structure's list, and are given only where an element's atoms differ by 0.05 e or more.", "A Bader charge is not an oxidation state: in a salt it's usually smaller, and in an alloy it also counts how the atoms share the space.", "Our own script averages the atoms' charges, and gives any maximum of the density on a bond between two like atoms of a non-metal or metalloid to those atoms.", "Electrons between the atoms, as in an electride, count as an atom's unless the density has a maximum there."], "values": {"mean_charges_e": {"Sc": 1.5, "Ni": -1.47, "Pd": -1.68}, "charges_of_unlike_sites_e": {"Ni1": -1.42, "Ni2": -1.54, "Ni3": -1.41}, "mean_basin_volumes_Å3": {"Sc": 10.9, "Ni": 20.5, "Pd": 24.1}}, "structure": {"cell": {"a": 4.479, "b": 13.436, "c": 6.375}, "sites": [["Sc", "4k", 0, 0, 0.2434], ["Sc", "8n", 0, 0.3302, 0.2468], ["Ni", "2b", 0.5, 0, 0], ["Ni", "4i", 0, 0.1644, 0], ["Ni", "4j", 0, 0.1676, 0.5], ["Pd", "2c", 0.5, 0, 0.5]], "relaxed_in": "r²SCAN", "starting_structure": "a calculated one from the Alexandria database"}, "ground_state": {"method": "r²SCAN", "program": "our DFT code", "energy_above_hull_meV_per_atom": 7, "magnetic_order": "none"}, "run_times": {"this_property": ["Our DFT code, r²SCAN single point with Bader charges (12 atoms, 480 k-points): 20 s on 16 vCPUs (AMD EPYC)."]}}